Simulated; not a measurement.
{"kind": "the pinning of a ferroelectric domain wall by a point defect", "material": "AlN", "phase": "wurtzite (P6₃mc), whose non-polar parent has flat hexagonal layers. That phase is assumed, and needn't be the stable one, nor switch in practice", "condition": "a bulk crystal strained across its polar axis, by −2% in both directions, with c relaxed, as in a film", "wall": "180° wall on (10-10), the zigzag inversion boundary IDB*", "defect": "C in place of N, with a charge of −1", "site": "at (0.667, 0.333, 0) of the non-polar parent's cell", "method": "Plane-wave PAW DFT at 0 K, with no applied field and no zero-point energy, in our DFT code, whose builds are named with the runs below. The main method is r²SCAN+rVV10, on whose forces the structures were relaxed. The periodic cell has 216 sites and two walls, and is 24 Å long. Its vectors are held at the clean cell's, midway through a step. The defect repeats every 9.1 Å along the wall, one to 92 Å², and every energy is for that area. A uniform background balances its charge, with no correction. Its images make a charged sheet, whose field can attract a wall that is more polarisable than a domain. One wall was put at 4 places, 2.6 Å apart. At each, the defect began on its own site, wherever the switching had carried that, and its diffusion wasn't searched. Deep in a domain the defect lies 7.0 Å or more from either wall. Each time DFT relaxed it, the learned potential PET-MAD then relaxed 11 shaken copies, and DFT tried the lowest other forms that it found, and those from the wall's other places, if any. A wall's stated distance leaves out any slide or lean of under a fifth of a step. At its lowest place, the host's moves and any empty site count from a clean cell whose wall lies only about there, which can shift them by 0.1 Å or more. A climbing elastic band joins each place to the next. It began on the clean wall's path, and on another too where PET-MAD found a lower one from other orders of the moving rows. The wall was held flat, so that all the rows of atoms in one plane reverse together, and PET-MAD proposed the band's steps. A wall that moves row by row meets lower barriers. The values in r²SCAN, PBEsol, LDA and HSE06 are single points on the main method's structures, stretched to each one's own lattice, which tend to agree better than separate relaxations would. Our DFT code's energies are on a shifted 2×2×1 k-mesh, at a cutoff of 540 eV (510 in HSE06). Its search for lower electronic states was on for each of those points, which were closed shells, without spin.", "numerical_checks": "For 55 cases in AlN, GaN and ZnO, a cell of 1.5 or 2 times the area, with longer columns, changed 54 bindings by 0.012 eV on average (7% of their mean size, and 0.15 eV at most, though some under 0.04 eV rose by half or more), and one by 0.22 eV, or 46% (GaN's N vacancy with a charge of +3, which took another form in the wider cell). But the barrier through the defect, less the clean wall's, fell in 46 of the 47 that have one, on average by about 100% of its mean size, and in nine enough to change its sign. For three defects in PbTiO₃, at 2.25 times the area, those two changes were 27% and 87%. For six at HfO₂'s Pbca wall, at twice the area, they were 7% and 104%, and for a charged vacancy the second changed sign. At another of HfO₂'s (010) walls three bindings fell by 8 to 38%, most for a charged vacancy that had held the wall partway through a step. So barriers, and such bindings, hold only for the cell that is named. Other walls of fluorites, and the niobates, hadn't been compared so. In 16 cases VASP's bindings on the same structures differed by 4% on average. Three times as many shaken copies changed none of 15 defects in AlN, HfO₂ and PbTiO₃ by over 1 meV, but shakes can miss a lower form altogether. Only fluorites can have had such starts, and the method says if they did. ", "series": ["The 180° wall on (10-10), the zigzag inversion boundary IDB*, in AlN, a bulk crystal strained across its polar axis, by −2% in both directions, with c relaxed, as in a film, with a defect at (0.667, 0.333, 0) of the non-polar parent's cell, in a supercell of 216 sites, changing the defect", "The 180° wall on (10-10), the zigzag inversion boundary IDB*, in AlN, with C in place of N, with a charge of −1, at (0.667, 0.333, 0) of the non-polar parent's cell, changing the biaxial strain"], "lab_check": "No measured barrier or binding energy was found, nor any directly measured wall energy, so those are unchecked. The main method met five of six marks on walls' structure and gap, which were set beforehand. At GaN's (10-10) wall one domain's Ga layers lie 7.5 pm along c from the other's N layers, against a measured 8 ± 1 (7% less), and the wall expands by 4.7 pm, against 0 ± 4, which is the miss (1.7% of the planes' spacing; Labat et al., doi:10.1021/acsnano.5b03857). That plane is lower than (11-20), as is seen. The gap there is unchanged within 0.4%, where luminescence suggests a fall of 0.55% (arXiv:1607.04036). That met its mark only barely, so small changes of a gap shouldn't be trusted. In GaN with 31% Sc, the steps between facing columns are 2% larger for the metals, and 15% smaller for N, than those imaged in a film that its authors modelled at that share (arXiv:2312.08645).", "frame": "The wall lies in the xy plane, with the domain A above it and B below, and a step moves it upwards, so that B grows. From the non-polar parent, A's cations are shifted against its anions towards +x, and B's towards −x, and at a 90° wall both towards +z as well. A row is a line of atoms along x.", "meanings": "The binding energy is how far the lowest of the wall's places lies below the defect deep in the domain that it prefers. It's about zero or negative for a defect that repels the wall. The highest climb is the largest rise from any place to a later one as the wall passes, where steps beyond those calculated are taken to have the clean barrier.", "binding_energy_eV": {"r²SCAN+rVV10": 0.041, "r²SCAN": 0.041, "PBEsol": 0.029, "LDA": 0.032, "HSE06": 0.036}, "energy_deep_in_B_less_that_deep_in_A_eV": {"r²SCAN+rVV10": 0.0, "r²SCAN": 0.0, "PBEsol": 0.0, "LDA": 0.0, "HSE06": 0.0}, "clean_wall's_barrier_eV": {"r²SCAN+rVV10": 3.814, "r²SCAN": 3.798, "PBEsol": 3.561, "LDA": 3.702, "HSE06": 3.769}, "barrier_of_the_step_through_the_defect_upwards_and_downwards_eV": {"r²SCAN+rVV10": [3.748, 3.579], "r²SCAN": [3.733, 3.561], "PBEsol": [3.495, 3.342], "LDA": [3.627, 3.472], "HSE06": [3.703, 3.533]}, "highest_climb_to_pass_the_defect_upwards_and_downwards_eV": {"r²SCAN+rVV10": [3.886, 3.909], "r²SCAN": [3.872, 3.892], "PBEsol": [3.627, 3.645], "LDA": [3.77, 3.79], "HSE06": [3.842, 3.859]}, "agreement": "The methods agree on the sign of the defect's binding energy to the wall, and span 29% of the largest value. The methods agree on the sign of the barrier of the step through the defect, as the mean of its two directions, less the clean wall's, and span 6% of the largest value. The methods agree on the sign of the highest climb to pass the defect, in the harder direction, less the clean wall's barrier, and span 12% of the largest value.", "as_the_wall_passes": {"states": ["defect deep in A", "wall 4.4 Å below the defect", "top of band 1", "wall 1.8 Å below the defect", "top of band 2", "wall 0.9 Å above the defect", "top of band 3", "wall 3.5 Å above the defect", "defect deep in B"], "energies_eV": {"r²SCAN+rVV10": [0.0, -0.013, 3.869, -0.041, 3.707, 0.128, 3.846, 0.051, 0.0], "r²SCAN": [0.0, -0.014, 3.851, -0.041, 3.692, 0.131, 3.832, 0.05, 0.0], "PBEsol": [0.0, -0.011, 3.616, -0.029, 3.465, 0.123, 3.594, 0.047, 0.0], "LDA": [0.0, -0.012, 3.758, -0.032, 3.595, 0.123, 3.733, 0.049, 0.0], "HSE06": [0.0, -0.013, 3.824, -0.036, 3.667, 0.134, 3.806, 0.049, 0.0]}}, "in_r²SCAN+rVV10": {"clean_wall_energy_mJ_per_m2": 281, "single_domain": {"lattice_Å": {"a": 3.042, "c": 5.026}, "tensile_stress_GPa": {"a": -10.6, "c": 0.0}, "change_of_polarisation_as_the_wall_passes_by_Berry_phases_µC_per_cm2": 289.3}, "deep_in_A": {"C in place of N": {"distances_to_the_nearest_counter_ions_Å": [1.86, 1.86, 1.86, 1.89, 3.07], "Bader_charge": -3.1}, "furthest_move_of_a_host_atom": "Al, by 0.07 Å"}, "deep_in_B": {"C in place of N": {"distances_to_the_nearest_counter_ions_Å": [1.86, 1.86, 1.86, 1.89, 3.07], "Bader_charge": -3.1}, "furthest_move_of_a_host_atom": "Al, by 0.07 Å"}, "at_the_lowest_of_the_wall's_places": {"C in place of N": {"distances_to_the_nearest_counter_ions_Å": [1.85, 1.85, 1.87, 1.88, 3.09], "Bader_charge": -3.11}, "furthest_move_of_a_host_atom": "N, by 0.06 Å"}}, "from_the_last_filled_level_to_the_first_empty_one_on_the_k-mesh_deep_in_A_deep_in_B_and_at_the_lowest_place_eV": {"about": "The charged sheet bends the bands across this cell, which can narrow these by 1 eV or more, and in a squat cell its images can widen them. So they're neither the crystal's gap nor a lone defect's level.", "r²SCAN+rVV10": [4.42, 4.42, 4.54], "HSE06": [5.14, 5.15, 5.25], "with_the_walls_and_no_defect": {"r²SCAN+rVV10": 5.82, "HSE06": 6.58}}, "structure_in_r²SCAN+rVV10": {"about": "The atoms within 3.9 Å of the defect at the lowest of the wall's places, in Å from it.", "atoms": ["C 0.000 0.000 0.000", "Al 0.630 1.521 -0.846", "Al 0.630 -1.521 -0.846", "Al 0.627 -0.001 1.759", "Al -1.882 0.000 -0.004", "N -0.001 3.062 -0.008", "N -0.001 -3.063 -0.008", "N 0.006 1.531 2.674", "N 0.006 -1.532 2.674", "Al 3.092 0.000 -0.001", "N -2.554 -1.532 -0.834", "N -2.554 1.532 -0.834", "N 2.538 -0.001 1.791", "N -2.548 0.000 1.779", "N 2.568 1.542 -0.869", "N 2.568 -1.543 -0.868", "N 0.554 1.541 -2.724", "N 0.554 -1.541 -2.724", "Al -0.082 0.000 -3.499", "Al 0.621 3.029 1.752", "Al 0.621 -3.030 1.752", "Al -1.875 3.030 -0.008", "Al -1.875 -3.030 -0.008", "Al -1.882 -1.510 2.628", "Al -1.882 1.510 2.628"]}, "run_times": ["r²SCAN+rVV10 relaxation of the unit cell in our DFT code, with starts or steps proposed by the learned potential PET-MAD, and its Berry phases, 2 runs (4 atoms): 26 to 32 s each on 8 vCPUs (AMD EPYC).", "r²SCAN+rVV10 relaxations and elastic bands of a clean wall in our DFT code, with starts or steps proposed by the learned potential PET-MAD (36 atoms): 352 s on 8 vCPUs (AMD EPYC).", "r²SCAN+rVV10 single points in our DFT code, with a search for lower electronic states (36 atoms): 25 s on 8 vCPUs (AMD EPYC).", "r²SCAN+rVV10 relaxations and elastic bands of the clean wall in the defect's cell, in our DFT code, with starts or steps proposed by the learned potential PET-MAD (216 atoms): 1,679 s on 16 vCPUs (AMD EPYC).", "r²SCAN+rVV10 relaxations of the defect with the wall at one place, in our DFT code, with starts or steps proposed by the learned potential PET-MAD, 6 runs (216 atoms): 102 to 158 s each on 16 vCPUs (AMD EPYC, Intel Xeon).", "r²SCAN+rVV10 relaxations in our DFT code, where the defect's forms at the wall's places differed, from each other's: 5 s on 16 vCPUs (AMD EPYC).", "r²SCAN+rVV10 elastic bands of one step of the wall, in our DFT code, with starts or steps proposed by the learned potential PET-MAD, 3 runs (216 atoms): 820 to 2,747 s each on 16 vCPUs (AMD EPYC, Intel Xeon).", "r²SCAN+rVV10 single points in our DFT code, with a search for lower electronic states, 2 runs (216 atoms): 135 to 328 s each on 16 vCPUs (AMD EPYC).", "r²SCAN relaxation of the unit cell in our DFT code, with starts or steps proposed by the learned potential PET-MAD, and its Berry phases, 2 runs (4 atoms): 22 to 27 s each on 8 vCPUs (AMD EPYC).", "r²SCAN single points in our DFT code, with a search for lower electronic states, 2 runs (216 atoms): 126 to 404 s each on 16 vCPUs (AMD EPYC).", "PBEsol relaxation of the unit cell in our DFT code, with starts or steps proposed by the learned potential PET-MAD, and its Berry phases, 2 runs (4 atoms): 20 to 27 s each on 8 vCPUs (AMD EPYC).", "PBEsol single points in our DFT code, with a search for lower electronic states, 2 runs (216 atoms): 75 to 418 s each on 16 vCPUs (AMD EPYC, Intel Xeon).", "LDA relaxation of the unit cell in our DFT code, with starts or steps proposed by the learned potential PET-MAD, and its Berry phases, 2 runs (4 atoms): 17 to 25 s each on 8 vCPUs (AMD EPYC).", "LDA single points in our DFT code, with a search for lower electronic states, 2 runs (216 atoms): 83 to 162 s each on 16 vCPUs (AMD EPYC).", "HSE06 relaxation of the unit cell in our DFT code, with starts or steps proposed by the learned potential PET-MAD, 2 runs (4 atoms): 19 to 24 s each on 8 vCPUs (AMD EPYC).", "HSE06 single points in our DFT code, with a search for lower electronic states, 2 runs (216 atoms): 1,929 to 9,008 s each on 16 vCPUs (AMD EPYC, Intel Xeon Platinum 8488C)."]}